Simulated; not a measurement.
{"formula": "La6Cu6O17", "space_group": "P312", "property": "phonon spectrum", "method": {"name": "harmonic phonons by finite displacements in r²SCAN", "program": "The DFT code for the forces and phonopy 4.13 for the interpolation, with our own scripts for the force constants and sums", "known_error": "In our tests on crystals that r²SCAN makes metals without moments, the entropy at 298 K was typically 2% from the measured one and at worst 13% too low (13 crystals), the highest optical frequency at Γ, without any longitudinal shift, typically 4% and at worst 14% (14), and the zone's boundary wasn't tested."}, "notes": ["The force constants are from frozen waves at 4 distinct wavevectors, on a superlattice that is at least 13 Å across.", "The electrons are smeared by 0.15 eV, which weakens any anomaly that comes from the Fermi surface.", "The sums over the modes are given whether or not the crystal survives to each temperature, and leave out anharmonicity, thermal expansion and the electrons' part.", "The k-points can move a metal's low modes far: in our tests a denser mesh raised one by half in one metal, and made a large imaginary one real in another.", "An instability that the Fermi surface causes between the calculated wavevectors could be missed, as could a weak one to a uniform strain.", "The Debye temperature is that of a Debye spectrum with the same mean frequency, and can lie far from the usual one, which rests on the sound waves.", "The dispersion's lines are in the reciprocal axes of the conventional cell, and run from Γ up to the wave that doubles the primitive cell. A point with * is interpolated, which is least sure for the lowest branches, and can make a real mode imaginary."], "caution": "Some of these results are doubtful; see the notes after them.", "structure": {"cell": {"a": 6.682, "c": 10.476}, "sites": [["La", "2g", 0, 0, 0.2058], ["La", "2h", "1/3", "2/3", 0.2547], ["La", "2i", "2/3", "1/3", 0.2768], ["Cu", "3j", 0.503, 0.497, 0], ["Cu", "3k", 0.1613, 0.8387, 0.5], ["O", "1a", 0, 0, 0], ["O", "1b", 0, 0, 0.5], ["O", "1c", "1/3", "2/3", 0], ["O", "1d", "1/3", "2/3", 0.5], ["O", "1e", "2/3", "1/3", 0], ["O", "6l", 0.0042, 0.3213, 0.3557], ["O", "6l", 0.3767, 0.0108, 0.8442]], "relaxed_in": "r²SCAN", "starting_structure": "a calculated one from the Alexandria database"}, "values": {"has_imaginary_modes": false, "highest_frequency_cm-1": 675, "optical_frequencies_at_gamma_cm-1": [53, 75, 75, 85, 89, 89, 96, 121, 121, 126, 136, 142, 142, 148, 148, 150, 153, 153, 156, 156, 156, 164, 164, 169, 170, 170, 174, 199, 199, 203, 210, 210, 226, 226, 232, 232, 234, 243, 278, 279, 279, 295, 304, 304, 313, 327, 327, 339, 346, 346, 350, 364, 364, 366, 372, 372, 383, 401, 401, 406, 423, 423, 426, 439, 439, 475, 498, 498, 498, 510, 529, 529, 546, 557, 557, 563, 563, 585, 585, 590, 593, 593, 599, 675], "frequencies_at_zone_boundary_cm-1": {"A": [44, 44, 52, 52, 74, 76, 78, 89, 89, 93, 94, 128, 128, 134, 139, 139, 145, 147, 147, 153, 153, 159, 159, 160, 160, 162, 169, 173, 173, 175, 197, 197, 210, 216, 216, 224, 224, 225, 230, 230, 256, 271, 277, 277, 299, 310, 310, 314, 320, 320, 330, 348, 348, 349, 363, 363, 374, 374, 384, 392, 392, 400, 400, 423, 423, 428, 439, 439, 483, 487, 498, 498, 513, 528, 528, 533, 557, 557, 563, 563, 578, 585, 585, 593, 593, 646, 659], "M": [49, 62, 62, 72, 79, 83, 91, 102, 102, 106, 111, 113, 113, 118, 129, 130, 134, 139, 141, 142, 149, 149, 158, 160, 165, 168, 177, 177, 179, 181, 189, 194, 203, 210, 210, 214, 214, 235, 238, 244, 260, 268, 270, 283, 289, 295, 303, 312, 324, 326, 336, 339, 356, 356, 359, 361, 371, 371, 376, 395, 399, 411, 421, 421, 427, 431, 451, 454, 461, 481, 491, 498, 505, 527, 532, 538, 547, 554, 563, 567, 575, 582, 582, 589, 616, 625, 638], "L": [54, 60, 72, 78, 81, 86, 88, 94, 95, 103, 109, 112, 118, 122, 122, 130, 134, 137, 145, 147, 148, 151, 156, 164, 168, 171, 171, 177, 177, 182, 184, 197, 199, 204, 212, 214, 227, 228, 238, 239, 257, 261, 273, 281, 292, 297, 308, 313, 326, 328, 333, 338, 350, 351, 358, 362, 373, 380, 381, 388, 398, 416, 417, 421, 427, 433, 451, 451, 470, 470, 490, 498, 508, 524, 530, 546, 552, 553, 554, 567, 570, 583, 588, 596, 616, 622, 637]}, "dispersion_cm-1": {"(ζ, 0, 0)": {"ζ = 0": [0, 0, 0, 53, 75, 75, 85, 89, 89, 96, 121, 121, 126, 136, 142, 142, 148, 148, 150, 153, 153, 156, 156, 156, 164, 164, 169, 170, 170, 174, 199, 199, 203, 210, 210, 226, 226, 232, 232, 234, 243, 278, 279, 279, 295, 304, 304, 313, 327, 327, 339, 346, 346, 350, 364, 364, 366, 372, 372, 383, 401, 401, 406, 423, 423, 426, 439, 439, 475, 498, 498, 498, 510, 529, 529, 546, 557, 557, 563, 563, 585, 585, 590, 593, 593, 599, 675], "ζ = 1/4*": [38, 43, 47, 71, 80, 82, 89, 89, 97, 99, 116, 121, 123, 128, 129, 132, 132, 138, 141, 145, 151, 154, 157, 162, 166, 168, 173, 176, 178, 179, 193, 200, 202, 207, 211, 219, 222, 230, 234, 243, 256, 268, 281, 282, 292, 295, 306, 314, 321, 328, 341, 342, 346, 352, 359, 366, 371, 372, 372, 394, 395, 402, 416, 422, 424, 427, 444, 447, 469, 488, 493, 498, 509, 527, 532, 550, 554, 557, 558, 563, 571, 583, 587, 591, 604, 613, 661], "ζ = 1/2": [49, 62, 62, 72, 79, 83, 91, 102, 102, 106, 111, 113, 113, 118, 129, 130, 134, 139, 141, 142, 149, 149, 158, 160, 165, 168, 177, 177, 179, 181, 189, 194, 203, 210, 210, 214, 214, 235, 238, 244, 260, 268, 270, 283, 289, 295, 303, 312, 324, 326, 336, 339, 356, 356, 359, 361, 371, 371, 376, 395, 399, 411, 421, 421, 427, 431, 451, 454, 461, 481, 491, 498, 505, 527, 532, 538, 547, 554, 563, 567, 575, 582, 582, 589, 616, 625, 638]}, "(ζ, ζ, 0)": {"ζ = 0": [0, 0, 0, 53, 75, 75, 85, 89, 89, 96, 121, 121, 126, 136, 142, 142, 148, 148, 150, 153, 153, 156, 156, 156, 164, 164, 169, 170, 170, 174, 199, 199, 203, 210, 210, 226, 226, 232, 232, 234, 243, 278, 279, 279, 295, 304, 304, 313, 327, 327, 339, 346, 346, 350, 364, 364, 366, 372, 372, 383, 401, 401, 406, 423, 423, 426, 439, 439, 475, 498, 498, 498, 510, 529, 529, 546, 557, 557, 563, 563, 585, 585, 590, 593, 593, 599, 675], "ζ = 1/3*": [45, 67, 69, 74, 79, 82, 85, 96, 102, 104, 109, 111, 115, 121, 128, 131, 137, 139, 146, 147, 147, 153, 154, 158, 164, 166, 168, 176, 178, 180, 182, 197, 198, 212, 212, 213, 229, 237, 244, 249, 249, 257, 275, 283, 291, 296, 302, 311, 323, 329, 331, 339, 352, 354, 363, 366, 368, 369, 378, 396, 399, 416, 417, 426, 428, 433, 451, 454, 459, 478, 490, 500, 505, 523, 527, 538, 548, 550, 568, 570, 579, 581, 585, 592, 598, 630, 638], "ζ = 1/2": [49, 62, 62, 72, 79, 83, 91, 102, 102, 106, 111, 113, 113, 118, 129, 130, 134, 139, 141, 142, 149, 149, 158, 160, 165, 168, 177, 177, 179, 181, 189, 194, 203, 210, 210, 214, 214, 235, 238, 244, 260, 268, 270, 283, 289, 295, 303, 312, 324, 326, 336, 339, 356, 356, 359, 361, 371, 371, 376, 395, 399, 411, 421, 421, 427, 431, 451, 454, 461, 481, 491, 498, 505, 527, 532, 538, 547, 554, 563, 567, 575, 582, 582, 589, 616, 625, 638]}, "(0, 0, ζ)": {"ζ = 0": [0, 0, 0, 53, 75, 75, 85, 89, 89, 96, 121, 121, 126, 136, 142, 142, 148, 148, 150, 153, 153, 156, 156, 156, 164, 164, 169, 170, 170, 174, 199, 199, 203, 210, 210, 226, 226, 232, 232, 234, 243, 278, 279, 279, 295, 304, 304, 313, 327, 327, 339, 346, 346, 350, 364, 364, 366, 372, 372, 383, 401, 401, 406, 423, 423, 426, 439, 439, 475, 498, 498, 498, 510, 529, 529, 546, 557, 557, 563, 563, 585, 585, 590, 593, 593, 599, 675], "ζ = 1/4*": [24, 25, 44, 61, 66, 69, 87, 89, 89, 92, 116, 123, 125, 133, 141, 142, 147, 148, 148, 153, 153, 157, 157, 160, 161, 165, 169, 169, 174, 174, 198, 199, 207, 211, 214, 226, 227, 228, 229, 232, 249, 275, 277, 279, 297, 303, 312, 314, 320, 326, 334, 346, 349, 349, 360, 368, 370, 375, 377, 383, 400, 401, 402, 423, 423, 427, 439, 439, 478, 494, 498, 498, 511, 528, 530, 540, 556, 557, 563, 563, 581, 585, 585, 593, 593, 623, 671], "ζ = 1/2": [44, 44, 52, 52, 74, 76, 78, 89, 89, 93, 94, 128, 128, 134, 139, 139, 145, 147, 147, 153, 153, 159, 159, 160, 160, 162, 169, 173, 173, 175, 197, 197, 210, 216, 216, 224, 224, 225, 230, 230, 256, 271, 277, 277, 299, 310, 310, 314, 320, 320, 330, 348, 348, 349, 363, 363, 374, 374, 384, 392, 392, 400, 400, 423, 423, 428, 439, 439, 483, 487, 498, 498, 513, 528, 528, 533, 557, 557, 563, 563, 578, 585, 585, 593, 593, 646, 659]}}, "density_of_states": {"bin_width_cm-1": 40, "percent_of_modes": [0, 5, 8, 13, 10, 8, 4, 6, 7, 7, 6, 4, 4, 6, 7, 2, 1]}, "mean_frequency_cm-1": 303, "mean_frequency_by_element_cm-1": {"La": 134, "Cu": 246, "O": 382}, "debye_temperature_of_the_mean_frequency_K": 580, "widest_gap_cm-1": 8, "branch_groups": [{"branches": 73, "range_cm-1": [0, 513], "kinetic_energy_percent": {"O": 53, "La": 25, "Cu": 22}}, {"branches": 14, "range_cm-1": [521, 675], "kinetic_energy_percent": {"O": 85, "Cu": 14}}], "zero_point_energy_meV_per_atom": 56.3, "vibrational_free_energy_meV_per_atom": {"50 K": 56, "100 K": 54, "200 K": 43, "298 K": 23, "600 K": -75, "1000 K": -261}, "vibrational_entropy_J_per_K_mol_atoms": {"50 K": 1.8, "100 K": 6.2, "200 K": 15.3, "298 K": 22.8, "600 K": 38.4, "1000 K": 50.7}, "isochoric_heat_capacity_J_per_K_mol_atoms": {"50 K": 3.8, "100 K": 9.5, "200 K": 16.9, "298 K": 20.4, "600 K": 23.6, "1000 K": 24.4}, "isochoric_specific_heat_at_298_K_J_per_g_K": 0.397, "mean_on_site_force_constant_N_per_m": {"La": 179, "Cu": 306, "O": 158}, "rms_displacement_along_one_axis_at_298_K_Å": {"La": 0.075, "Cu": 0.071, "O": 0.1}, "rms_displacement_along_one_axis_at_0_K_Å": {"La": 0.033, "Cu": 0.038, "O": 0.061}, "rms_displacement_by_axis_at_298_K_Å": {"La": {"c": 0.085, "perpendicular to c": 0.069}, "Cu": {"c": 0.067, "perpendicular to c": 0.073}, "O": {"c": 0.093, "perpendicular to c": 0.103}}}, "ground_state": {"method": "r²SCAN", "program": "dft", "energy_above_hull_meV_per_atom": 81, "magnetic_order": "none"}, "notes_on_the_results": {"notes": ["The zone's boundary is listed only where a wave doubles the cell. The softest mode there has 65% of its kinetic energy on La, 18% on Cu and 17% on O, and moves the atoms mostly perpendicular to c.", "It's calculated as a metal, without LO–TO splitting, so if the real crystal has a gap, the top of each band of modes may be too low.", "The remaining notes are on the crystal's structure and ground state.", "Another structure of this formula, one from the Materials Project in space group C2/m, lies 12 meV per atom below the crystal.", "By the formula's charges, there are holes on its Cu or its anions, which r²SCAN may spread too far. So the real crystal may have moments or a gap, as most other salts with such holes do in our calculations."]}, "run_times": {"this_property": ["r²SCAN single point, 143 runs: from 19 s (29 atoms, 144 k-points) to 4.5 min (58 atoms, 72 k-points) on 16 vCPUs, summing to 4.0 h.", "phonopy, phonon spectrum and thermal properties from given force constants (29 atoms): 3 s on 4 vCPUs (AMD EPYC).", "phonopy, phonon density of states from given force constants (29 atoms): 2 s on 4 vCPUs (AMD EPYC).", "phonopy, phonon dispersion from given force constants (29 atoms): 1 s on 4 vCPUs (AMD EPYC).", "Together these used 64 vCPU-hours."]}}